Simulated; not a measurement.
{"formula": "Na3LiCuTeO6", "space_group": "C2", "property": "electric field gradients and quadrupole couplings", "method": {"name": "r²SCAN+U (U = 3 eV on Cu)", "program": "dft", "known_error": "In our tests on 74 crystals, none a known magnet or with a U, 83 quadrupole couplings lay typically 10% from the measured ones, but small ones can be far off, and in four salts with nearly degenerate d orbitals Fe's Mössbauer splittings were mostly 1.6 to 3 times too large."}, "notes": ["The gradients are for atoms at rest. Vzz is the tensor's principal value of largest size. A coupling is the size of eQVzz/h, for the isotope's tabulated quadrupole moment Q (Stone, IAEA, INDC(NDS)-0833, 2021). A site's number counts its element's sites in the structure's order.", "Spin–orbit coupling is left out, which can move the gradients at and beside Te. In our tests it moved some heavy elements' by next to nothing, and Bi's in Bi₂Se₃ by over half.", "The gradients are those of the magnetic state, whose order, uneven filling of the orbitals or slight distortion can give a site a gradient or an asymmetry that the structure's symmetry forbids. Where it makes a site's atoms differ, the largest is given. An NQR line leaves out the hyperfine field of that order, which would split it.", "The remaining notes are on the crystal's structure and ground state.", "In our tests on ten oxides and oxychlorides of divalent Cu, the gap in r²SCAN with a U missed measured ones by 0.4 eV on average, and was from 1.0 too narrow to 0.4 too wide.", "r²SCAN+U can choose the wrong magnetic order, or give one to a crystal that really has none."], "caution": "Some of these results are doubtful; see the notes after them.", "structure": {"cell": {"a": 5.522, "b": 8.939, "c": 5.705, "beta": 111.6}, "sites": [["Na", "2a", 0, 0, 0], ["Na", "2a", 0, 0.3204, 0], ["Na", "2a", 0, 0.6708, 0], ["Li", "2b", 0, 0.1597, 0.5], ["Cu", "2b", 0, 0.8283, 0.5], ["Te", "2b", 0, 0.4911, 0.5], ["O", "4c", 0.2044, 0.6546, 0.709], ["O", "4c", 0.2111, 0.3428, 0.7237], ["O", "4c", 0.2408, 0.4897, 0.3167]], "relaxed_in": "r²SCAN+U (U = 3 eV on Cu)", "starting_structure": "a calculated one from the Open Quantum Materials Database"}, "values": {"sites": {"Na1": {"Vzz_1e21_V_per_m2": 2.14, "asymmetry": 0.99, "isotope": "23Na", "quadrupole_coupling_size_MHz": 5.38, "highest_NQR_line_MHz": 3.1}, "Na2": {"Vzz_1e21_V_per_m2": -1.57, "asymmetry": 0.46, "isotope": "23Na", "quadrupole_coupling_size_MHz": 3.94, "highest_NQR_line_MHz": 2.04}, "Na3": {"Vzz_1e21_V_per_m2": -1.29, "asymmetry": 0.24, "isotope": "23Na", "quadrupole_coupling_size_MHz": 3.25, "highest_NQR_line_MHz": 1.64}, "Li": {"Vzz_1e21_V_per_m2": 0.166, "asymmetry": 0.13, "isotope": "7Li", "quadrupole_coupling_size_MHz": 0.16, "highest_NQR_line_MHz": 0.08}, "Cu": {"Vzz_1e21_V_per_m2": -19.7, "asymmetry": 0.12, "Vzz_axis": "at 84° to its shortest bond (to O)", "isotope": "63Cu", "quadrupole_coupling_size_MHz": 105, "highest_NQR_line_MHz": 52.6}, "Te": {"Vzz_1e21_V_per_m2": 4.16, "asymmetry": 0.01}, "O1": {"Vzz_1e21_V_per_m2": 9.32, "asymmetry": 0.68, "isotope": "17O", "quadrupole_coupling_size_MHz": 5.77, "highest_NQR_line_MHz": 1.61}, "O2": {"Vzz_1e21_V_per_m2": 11.3, "asymmetry": 0.04, "isotope": "17O", "quadrupole_coupling_size_MHz": 6.99, "highest_NQR_line_MHz": 2.1}, "O3": {"Vzz_1e21_V_per_m2": 10.1, "asymmetry": 0.73, "isotope": "17O", "quadrupole_coupling_size_MHz": 6.28, "highest_NQR_line_MHz": 1.74}}}, "ground_state": {"method": "r²SCAN+U", "program": "dft", "energy_above_hull_meV_per_atom": 10, "magnetic_order": "ferromagnetic", "kind_of_order_is_decided_in_this_method": false}, "notes_on_the_results": {"notes": ["By Löwdin's projections, Cu's d orbitals hold 9.29 electrons, and dxy + dx²−y² − (dxz + dyz)/2 − dz² is −0.66, with z along the axis of Vzz. These counts move charge from anions to cations, so they compare only between sites with like neighbours, and to about 0.03 electron. A positive imbalance makes Vzz more positive, but uneven p orbitals, which aren't counted, often outweigh it.", "Where the asymmetry is near 1, Vzz's sign and axis say little.", "The remaining notes are on the crystal's structure and ground state.", "The magnetic order is undecided, since the lowest states are too close to rank with confidence.", "The gap depends on the order: in r²SCAN+U and on the same k-points, another state, with opposed spins and no net moment, has a gap that is 0.06 eV wider.", "The electrons with a U may settle in several states, and this is the lowest that a search found in this cell."]}, "run_times": {"this_property": ["r²SCAN+U single point with electric field gradients (12 atoms, 294 k-points, spin-polarised): 36 s on 16 vCPUs (Intel Xeon).", "r²SCAN+U single point (12 atoms, 294 k-points, spin-polarised): 41 s on 16 vCPUs (Intel Xeon).", "Together these used 21 vCPU-minutes."]}}